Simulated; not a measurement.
{"formula": "Sc8PdCu2", "space_group": "C2/m", "property": "magnetic ground state among collinear orders", "method": {"name": "r²SCAN", "program": "dft", "known_error": "On metals with no moment on V to Ni or in an f shell in our tests, it told rightly whether a magnet has a net moment or is an antiferromagnet in 4 of 7, gave moments to 7 of 18 that have no magnetic order, and made weak magnets' moments several times too large. Its competing phases and elements may have used any of our builds. Put on one zero, their energies agreed within 0.13 meV per atom in nine of ten, but about one magnetic run in fifty ended in another state."}, "notes": ["The moments are spins alone, and a site's is that within a sphere whose radius is about 0.4 of its atom's shortest bond.", "A label such as Sc1 counts that element's sites, in the structure's order."], "caution": "Some of these results are doubtful; see the notes after them.", "values": {"magnetic_order": "antiferromagnetic", "kind_of_order_is_decided_in_this_method": false, "net_moment_μB_per_formula_unit": 0.0, "site_moments_μB": {"Sc1": [0.19, -0.19], "Sc4": [0.08, -0.08], "Pd": [0.07, -0.07]}, "list_of_orders": [{"order": "the ground state's order (spins opposed in none of the Sc1–Sc1 pairs at 4.74 Å, all at 5.40 Å, none at 5.55 Å and none at 7.30 Å)", "energy_meV_per_magnetic_atom": -2.6}, {"order": "parallel spins", "energy_meV_per_magnetic_atom": 0}, {"order": "spins opposed in none of the Sc1–Sc1 pairs at 4.74 Å, none at 5.40 Å, all at 5.55 Å and all at 7.30 Å", "energy_meV_per_magnetic_atom": 4.6}, {"order": "spins opposed in all of the Sc1–Sc1 pairs at 4.74 Å, half at 5.40 Å, none at 5.55 Å and all at 7.30 Å", "energy_meV_per_magnetic_atom": 9.6}]}, "structure": {"cell": {"a": 16.02, "b": 4.738, "c": 6.309, "beta": 108.92}, "sites": [["Sc", "4i", 0.0938, 0, 0.4553], ["Sc", "4i", 0.1715, 0, 0.9778], ["Sc", "4i", 0.3038, 0, 0.6853], ["Sc", "4i", 0.4692, 0, 0.2184], ["Pd", "2a", 0, 0, 0], ["Cu", "4i", 0.3194, 0, 0.2922]], "relaxed_in": "r²SCAN", "starting_structure": "a calculated one from the Alexandria database"}, "ground_state": {"method": "r²SCAN", "program": "dft", "energy_above_hull_meV_per_atom": 25}, "notes_on_the_results": {"notes": ["By their coarse meshes of k-points, the list's energies can be several meV off.", "The magnetic order is undecided, since the lowest states are too close to rank with confidence. One of them has a net moment of 1.5 μB per formula unit, and the values are for another. Spins are parallel out to 4.74 Å, and opposed in all of the Sc1–Sc1 pairs at 5.40 Å and in none at 5.55 Å. The spins form alternating (101) layers, 2.5 Å apart. DFT often gives a metal weak moments that the real one lacks, so this one's may not be real.", "This is the lowest state found from 14 collinear starts. The list's distances and energies, per magnetic atom, are from rougher runs with fewer k-points, on the structure relaxed from parallel spins. With the full k-points, and relaxed only where that promised a gain, this state lies 3.5 meV per magnetic atom below parallel spins. Relaxing this order promised next to no gain, so its structure is the one to which the parallel start relaxed. The list leaves out further states, from +14.2 up. The atoms that count as magnetic here are 1/4 of the Sc."]}}